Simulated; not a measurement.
{"material": "amorphous Zr₀.₆Nd₀.₄O₁.₈ on GaN", "family": "amorphous insulators on GaN and silicon carbide", "design": {"channel": "GaN", "host": "Zr", "guest": "Nd", "share": 0.4, "nitrogen": 0}, "what": "one periodic stack of amorphous Zr₀.₆Nd₀.₄O₁.₈ and GaN(0001), with two interfaces", "formula": "Ga120Nd14Zr21H18N120O72", "method": "Quenched from the melt with the learned potential PET-MAD, and partly relaxed in r²SCAN (our DFT code) with the channel's inner planes held. The barriers use this stack's line-up, HSE06 edges for the channel, and dielectric-dependent PBE0 edges for the vibrating glass. The channel is two mirrored halves, whose backs are capped with hydrogen and face each other across a gap.", "check_against_measurements": {"summary": "Barriers for holes were compared with 18 photoemission values from three groups, mostly of simple oxides on GaN. A change of insulator within one group's values was 0.63 eV off, against 1.03 eV for predicting no change, but among the metal oxides alone it was hardly better than predicting no change. Barriers for electrons failed the same check (1.6 eV off, no better than no change), and oxynitrides, the interface's own dipole and the other properties are unchecked.", "properties": {"barrier for holes": {"bar": "missed, with an error in a change of 0.63 eV, where 0.5 was allowed and predicting no change gives 1.03", "least_change_taken_as_resolved": "0.65 eV"}}, "failed": {"barrier for electrons": "an error in a change of 1.63 eV, against a bar of 0.50 and 1.60 for predicting no change"}}, "known_limit": "Against 12 measured cases on GaN and SiC, ten of this method's conduction edges were within about 0.8 eV, as often high as low. MgO's was about 3 eV too low, and that of an oxide of Al and Ti 1.5 eV too high. So a change in the barrier for electrons between insulators was no better than predicting none. Where our DFT code holds a lanthanide's 4f shell in the core, it uses pslibrary's PAW files with an added f projector. That projector was set by agreement with VASP, so a repeat in VASP isn't wholly independent.", "caveats": ["The learned potential treated Nd as La. DFT has Nd with its 4f shell in the core, so the edges leave out any 4f levels.", "By our own rule, a cell is partly crystallised if its cations' strongest Bragg peak is over half a perfect crystal's. Glassy ones have 0.15 to 0.4 of it, and some lie between.", "The hybrid's gaps of these glasses can miss those of real films by about 2 eV either way. Silica's is 9.9 eV against a measured 8.9 (Afanas'ev and Stesmans, 2000), and MgO's barriers on GaN are 2.3 eV for holes and 0.1 for electrons, against a measured 1.2 and 2.8 (Supardan and colleagues, 2019)."], "against_photoemission": "This very pair wasn't compared. In the check's ZrO₂ on GaN, the insulator's conduction edge over the channel's valence edge is 0.32 eV below one group's measured value, and the barrier for holes is 0.75 eV above one group's measured value. This design may miss by another amount.", "quench_ps": 13.8, "partly_crystallised": false, "strongest_bragg_peak_of_the_cations": 0.317, "barriers_ev": {"electrons": 1.266, "holes": 1.155}, "r2scan_gap_at_one_k_point_ev": 2.422, "largest_force_left_ev_angstrom": 0.09, "structure_from_learned_potential": {"lattice_angstrom": [[9.567, 5.524, 0.0], [-9.567, 5.524, 0.0], [0.0, 0.0, 45.338]], "sites_fractional": [["Ga", 0.0009, 0.5014, 0.6189], ["Ga", 0.1639, 0.828, 0.6171], ["Ga", 0.9998, 1.0, 0.6188], ["Ga", 0.1674, 0.3324, 0.6216], ["Ga", 0.3312, 0.6628, 0.615], ["Ga", 0.3305, 0.1686, 0.6209], ["Ga", 0.496, 0.4952, 0.6185], ["Ga", 0.6618, 0.8331, 0.618], ["Ga", 0.4922, 0.999, 0.6185], ["Ga", 0.6676, 0.3333, 0.6186], ["Ga", 0.8329, 0.6696, 0.6193], ["Ga", 0.8239, 0.1597, 0.6174], ["N", 0.1653, 0.664, 0.6029], ["N", 0.3272, 0.001, 0.6051], ["N", 0.1648, 0.167, 0.6053], ["N", 0.3307, 0.4944, 0.604], ["N", 0.4973, 0.8345, 0.604], ["N", 0.4984, 0.3306, 0.6052], ["N", 0.6626, 0.6652, 0.6052], ["N", 0.831, 0.9964, 0.6046], ["N", 0.6607, 0.1646, 0.6041], ["N", 0.8349, 0.5032, 0.605], ["N", 0.9987, 0.8327, 0.6046], ["N", 0.9966, 0.3291, 0.6064], ["Ga", 0.1659, 0.6662, 0.5606], ["Ga", 0.3327, 0.0008, 0.5619], ["Ga", 0.1669, 0.1671, 0.5622], ["Ga", 0.3327, 0.498, 0.5612], ["Ga", 0.5002, 0.8342, 0.561], ["Ga", 0.4994, 0.3324, 0.5619], ["Ga", 0.6661, 0.6662, 0.5618], ["Ga", 0.8335, 0.9995, 0.5614], ["Ga", 0.6658, 0.1667, 0.5613], ["Ga", 0.8339, 0.5008, 0.5619], ["Ga", 0.9995, 0.8332, 0.5616], ["Ga", 0.0004, 0.333, 0.5624], ["N", 0.0, 0.5, 0.5475], ["N", 0.1667, 0.8333, 0.5475], ["N", 0.0, 0.0, 0.5475], ["N", 0.1667, 0.3333, 0.5475], ["N", 0.3333, 0.6667, 0.5475], ["N", 0.3333, 0.1667, 0.5475], ["N", 0.5, 0.5, 0.5475], ["N", 0.6667, 0.8333, 0.5475], ["N", 0.5, 0.0, 0.5475], ["N", 0.6667, 0.3333, 0.5475], ["N", 0.8333, 0.6667, 0.5475], ["N", 0.8333, 0.1667, 0.5475], ["Ga", 0.0, 0.5, 0.5043], ["Ga", 0.1667, 0.8333, 0.5043], ["Ga", 0.0, 0.0, 0.5043], ["Ga", 0.1667, 0.3333, 0.5043], ["Ga", 0.3333, 0.6667, 0.5043], ["Ga", 0.3333, 0.1667, 0.5043], ["Ga", 0.5, 0.5, 0.5043], ["Ga", 0.6667, 0.8333, 0.5043], ["Ga", 0.5, 0.0, 0.5043], ["Ga", 0.6667, 0.3333, 0.5043], ["Ga", 0.8333, 0.6667, 0.5043], ["Ga", 0.8333, 0.1667, 0.5043], ["N", 0.1667, 0.6667, 0.4902], ["N", 0.3333, 1.0, 0.4902], ["N", 0.1667, 0.1667, 0.4902], ["N", 0.3333, 0.5, 0.4902], ["N", 0.5, 0.8333, 0.4902], ["N", 0.5, 0.3333, 0.4902], ["N", 0.6667, 0.6667, 0.4902], ["N", 0.8333, 1.0, 0.4902], ["N", 0.6667, 0.1667, 0.4902], ["N", 0.8333, 0.5, 0.4902], ["N", 0.0, 0.8333, 0.4902], ["N", 1.0, 0.3333, 0.4902], ["Ga", 0.1667, 0.6667, 0.447], ["Ga", 0.3333, 1.0, 0.447], ["Ga", 0.1667, 0.1667, 0.447], ["Ga", 0.3333, 0.5, 0.447], ["Ga", 0.5, 0.8333, 0.447], ["Ga", 0.5, 0.3333, 0.447], ["Ga", 0.6667, 0.6667, 0.447], ["Ga", 0.8333, 1.0, 0.447], ["Ga", 0.6667, 0.1667, 0.447], ["Ga", 0.8333, 0.5, 0.447], ["Ga", 0.0, 0.8333, 0.447], ["Ga", 1.0, 0.3333, 0.447], ["N", 0.0, 0.5, 0.4329], ["N", 0.1667, 0.8333, 0.4329], ["N", 0.0, 0.0, 0.4329], ["N", 0.1667, 0.3333, 0.4329], ["N", 0.3333, 0.6667, 0.4329], ["N", 0.3333, 0.1667, 0.4329], ["N", 0.5, 0.5, 0.4329], ["N", 0.6667, 0.8333, 0.4329], ["N", 0.5, 0.0, 0.4329], ["N", 0.6667, 0.3333, 0.4329], ["N", 0.8333, 0.6667, 0.4329], ["N", 0.8333, 0.1667, 0.4329], ["Ga", 0.0, 0.5, 0.3897], ["Ga", 0.1667, 0.8333, 0.3897], ["Ga", 0.0, 0.0, 0.3897], ["Ga", 0.1667, 0.3333, 0.3897], ["Ga", 0.3333, 0.6667, 0.3897], ["Ga", 0.3333, 0.1667, 0.3897], ["Ga", 0.5, 0.5, 0.3897], ["Ga", 0.6667, 0.8333, 0.3897], ["Ga", 0.5, 0.0, 0.3897], ["Ga", 0.6667, 0.3333, 0.3897], ["Ga", 0.8333, 0.6667, 0.3897], ["Ga", 0.8333, 0.1667, 0.3897], ["N", 0.1667, 0.6667, 0.3756], ["N", 0.3333, 1.0, 0.3756], ["N", 0.1667, 0.1667, 0.3756], ["N", 0.3333, 0.5, 0.3756], ["N", 0.5, 0.8333, 0.3756], ["N", 0.5, 0.3333, 0.3756], ["N", 0.6667, 0.6667, 0.3756], ["N", 0.8333, 1.0, 0.3756], ["N", 0.6667, 0.1667, 0.3756], ["N", 0.8333, 0.5, 0.3756], ["N", 0.0, 0.8333, 0.3756], ["N", 1.0, 0.3333, 0.3756], ["H", 0.3333, 1.0, 0.3531], ["H", 0.1667, 0.1667, 0.3531], ["H", 0.3333, 0.5, 0.3531], ["H", 0.5, 0.8333, 0.3531], ["H", 0.6667, 0.6667, 0.3531], ["H", 0.6667, 0.1667, 0.3531], ["H", 0.8333, 0.5, 0.3531], ["H", 0.0, 0.8333, 0.3531], ["H", 1.0, 0.3333, 0.3531], ["Ga", 0.0089, 0.5042, 0.9995], ["Ga", 0.1744, 0.8371, 0.9994], ["Ga", 0.995, 0.9978, 0.9996], ["Ga", 0.1734, 0.3373, 0.9993], ["Ga", 0.3352, 0.6664, 0.9999], ["Ga", 0.3421, 0.1697, 0.9993], ["Ga", 0.5064, 0.5044, 0.9989], ["Ga", 0.6722, 0.8366, 0.9972], ["Ga", 0.5029, 0.9986, 0.0118], ["Ga", 0.6652, 0.3311, 0.0015], ["Ga", 0.8385, 0.6614, 0.9987], ["Ga", 0.8346, 0.1685, 0.9983], ["N", 0.1716, 0.67, 0.0146], ["N", 0.3367, 0.0028, 0.0158], ["N", 0.1692, 0.1649, 0.0124], ["N", 0.3389, 0.5031, 0.0144], ["N", 0.5036, 0.8307, 0.0141], ["N", 0.5019, 0.3374, 0.0144], ["N", 0.6743, 0.6714, 0.0129], ["N", 0.8325, 0.0024, 0.0141], ["N", 0.6706, 0.1668, 0.0159], ["N", 0.8372, 0.4952, 0.0143], ["N", 0.0042, 0.8337, 0.0126], ["N", 0.0034, 0.3337, 0.0128], ["Ga", 0.1671, 0.6669, 0.0573], ["Ga", 0.3306, 0.0004, 0.0589], ["Ga", 0.1667, 0.1665, 0.0563], ["Ga", 0.3342, 0.4998, 0.0571], ["Ga", 0.5007, 0.8292, 0.0583], ["Ga", 0.4998, 0.3343, 0.0573], ["Ga", 0.668, 0.6673, 0.0563], ["Ga", 0.8329, 0.0002, 0.0568], ["Ga", 0.6706, 0.1698, 0.0589], ["Ga", 0.8346, 0.5001, 0.0571], ["Ga", 0.0, 0.8332, 0.0565], ["Ga", 0.0007, 0.3336, 0.0565], ["N", 0.0, 0.5, 0.0714], ["N", 0.1667, 0.8333, 0.0714], ["N", 0.0, 0.0, 0.0714], ["N", 0.1667, 0.3333, 0.0714], ["N", 0.3333, 0.6667, 0.0714], ["N", 0.3333, 0.1667, 0.0714], ["N", 0.5, 0.5, 0.0714], ["N", 0.6667, 0.8333, 0.0714], ["N", 0.5, 0.0, 0.0714], ["N", 0.6667, 0.3333, 0.0714], ["N", 0.8333, 0.6667, 0.0714], ["N", 0.8333, 0.1667, 0.0714], ["Ga", 0.0, 0.5, 0.1146], ["Ga", 0.1667, 0.8333, 0.1146], ["Ga", 0.0, 0.0, 0.1146], ["Ga", 0.1667, 0.3333, 0.1146], ["Ga", 0.3333, 0.6667, 0.1146], ["Ga", 0.3333, 0.1667, 0.1146], ["Ga", 0.5, 0.5, 0.1146], ["Ga", 0.6667, 0.8333, 0.1146], ["Ga", 0.5, 0.0, 0.1146], ["Ga", 0.6667, 0.3333, 0.1146], ["Ga", 0.8333, 0.6667, 0.1146], ["Ga", 0.8333, 0.1667, 0.1146], ["N", 0.1667, 0.6667, 0.1287], ["N", 0.3333, 1.0, 0.1287], ["N", 0.1667, 0.1667, 0.1287], ["N", 0.3333, 0.5, 0.1287], ["N", 0.5, 0.8333, 0.1287], ["N", 0.5, 0.3333, 0.1287], ["N", 0.6667, 0.6667, 0.1287], ["N", 0.8333, 1.0, 0.1287], ["N", 0.6667, 0.1667, 0.1287], ["N", 0.8333, 0.5, 0.1287], ["N", 0.0, 0.8333, 0.1287], ["N", 1.0, 0.3333, 0.1287], ["Ga", 0.1667, 0.6667, 0.1719], ["Ga", 0.3333, 1.0, 0.1719], ["Ga", 0.1667, 0.1667, 0.1719], ["Ga", 0.3333, 0.5, 0.1719], ["Ga", 0.5, 0.8333, 0.1719], ["Ga", 0.5, 0.3333, 0.1719], ["Ga", 0.6667, 0.6667, 0.1719], ["Ga", 0.8333, 1.0, 0.1719], ["Ga", 0.6667, 0.1667, 0.1719], ["Ga", 0.8333, 0.5, 0.1719], ["Ga", 0.0, 0.8333, 0.1719], ["Ga", 1.0, 0.3333, 0.1719], ["N", 0.0, 0.5, 0.186], ["N", 0.1667, 0.8333, 0.186], ["N", 0.0, 0.0, 0.186], ["N", 0.1667, 0.3333, 0.186], ["N", 0.3333, 0.6667, 0.186], ["N", 0.3333, 0.1667, 0.186], ["N", 0.5, 0.5, 0.186], ["N", 0.6667, 0.8333, 0.186], ["N", 0.5, 0.0, 0.186], ["N", 0.6667, 0.3333, 0.186], ["N", 0.8333, 0.6667, 0.186], ["N", 0.8333, 0.1667, 0.186], ["Ga", 0.0, 0.5, 0.2291], ["Ga", 0.1667, 0.8333, 0.2291], ["Ga", 0.0, 0.0, 0.2291], ["Ga", 0.1667, 0.3333, 0.2291], ["Ga", 0.3333, 0.6667, 0.2291], ["Ga", 0.3333, 0.1667, 0.2291], ["Ga", 0.5, 0.5, 0.2291], ["Ga", 0.6667, 0.8333, 0.2291], ["Ga", 0.5, 0.0, 0.2291], ["Ga", 0.6667, 0.3333, 0.2291], ["Ga", 0.8333, 0.6667, 0.2291], ["Ga", 0.8333, 0.1667, 0.2291], ["N", 0.1667, 0.6667, 0.2433], ["N", 0.3333, 1.0, 0.2433], ["N", 0.1667, 0.1667, 0.2433], ["N", 0.3333, 0.5, 0.2433], ["N", 0.5, 0.8333, 0.2433], ["N", 0.5, 0.3333, 0.2433], ["N", 0.6667, 0.6667, 0.2433], ["N", 0.8333, 1.0, 0.2433], ["N", 0.6667, 0.1667, 0.2433], ["N", 0.8333, 0.5, 0.2433], ["N", 0.0, 0.8333, 0.2433], ["N", 1.0, 0.3333, 0.2433], ["H", 0.3333, 1.0, 0.2658], ["H", 0.1667, 0.1667, 0.2658], ["H", 0.3333, 0.5, 0.2658], ["H", 0.5, 0.8333, 0.2658], ["H", 0.6667, 0.6667, 0.2658], ["H", 0.6667, 0.1667, 0.2658], ["H", 0.8333, 0.5, 0.2658], ["H", 0.0, 0.8333, 0.2658], ["H", 1.0, 0.3333, 0.2658], ["O", 0.1818, 0.0352, 0.8902], ["Nd", 0.1877, 0.9719, 0.6901], ["O", 0.3606, 0.0565, 0.8486], ["Zr", 0.1885, 0.6916, 0.9341], ["O", 0.4198, 0.7684, 0.7047], ["O", 0.5131, 0.4774, 0.7867], ["O", 0.6628, 0.0209, 0.9042], ["Nd", 0.966, 0.3085, 0.6867], ["O", 0.6445, 0.8345, 0.6602], ["O", 0.2997, 0.3513, 0.9041], ["O", 0.4767, 0.9953, 0.659], ["O", 0.9945, 0.17, 0.9049], ["O", 0.5048, 0.0123, 0.7279], ["O", 0.9928, 0.983, 0.6595], ["Zr", 0.3157, 0.3142, 0.6941], ["O", 0.6484, 0.1198, 0.7828], ["O", 0.8341, 0.6214, 0.9596], ["O", 0.031, 0.7952, 0.8492], ["Zr", 0.2105, 0.6583, 0.8109], ["O", 0.206, 0.7977, 0.7202], ["O", 0.8884, 0.382, 0.8846], ["O", 0.8092, 0.17, 0.9578], ["O", 0.8266, 0.8919, 0.8971], ["Nd", 0.1117, 0.383, 0.8747], ["O", 0.1235, 0.27, 0.72], ["O", 0.6651, 0.6724, 0.7047], ["Nd", 0.7212, 0.6883, 0.9267], ["O", 0.0375, 0.532, 0.9585], ["O", 0.672, 0.2746, 0.8366], ["Zr", 0.8246, 0.0289, 0.9307], ["O", 0.1642, 0.801, 0.6577], ["O", 0.3549, 0.8873, 0.7886], ["O", 0.2037, 0.3216, 0.779], ["O", 0.5158, 0.5268, 0.9586], ["O", 0.8913, 0.1829, 0.8489], ["O", 0.2055, 0.3531, 0.9595], ["O", 0.1079, 0.5198, 0.7149], ["Zr", 0.3704, 0.8227, 0.7465], ["Nd", 0.5439, 0.2329, 0.7437], ["O", 0.0341, 0.5204, 0.8339], ["O", 0.9662, 0.0036, 0.9591], ["Zr", 0.6282, 0.4081, 0.8114], ["O", 0.7569, 0.4043, 0.776], ["Nd", 0.8173, 0.4202, 0.9339], ["O", 0.373, 0.51, 0.7175], ["O", 0.5722, 0.8407, 0.7603], ["O", 0.7996, 0.5847, 0.8293], ["Nd", 0.6059, 0.6539, 0.7541], ["Zr", 0.4823, 0.05, 0.8152], ["O", 0.8972, 0.126, 0.7688], ["Zr", 0.7125, 0.0413, 0.7496], ["Zr", 0.488, 0.655, 0.6826], ["O", 0.6798, 0.8595, 0.9567], ["Nd", 0.8752, 0.281, 0.8037], ["O", 0.9803, 0.9081, 0.7184], ["O", 0.3374, 0.6673, 0.9589], ["O", 0.2875, 0.1562, 0.725], ["O", 0.073, 0.7052, 0.7854], ["Zr", 0.3289, 0.394, 0.8153], ["O", 0.2242, 0.8525, 0.9602], ["O", 0.4933, 0.413, 0.8414], ["Nd", 0.4173, 0.259, 0.878], ["O", 0.6892, 0.3568, 0.6585], ["Zr", 0.9469, 0.7598, 0.8062], ["O", 0.3321, 0.6444, 0.6556], ["Zr", 0.2173, 0.8846, 0.8734], ["O", 0.6372, 0.2866, 0.9625], ["O", 0.8282, 0.6761, 0.7688], ["O", 0.3189, 0.1802, 0.662], ["O", 0.7485, 0.9537, 0.7111], ["O", 0.7876, 0.1308, 0.6579], ["Nd", 0.079, 0.0867, 0.7578], ["O", 0.4919, 0.4907, 0.6606], ["O", 0.7457, 0.1895, 0.7158], ["O", 0.3491, 0.8761, 0.9051], ["O", 0.4691, 0.2127, 0.794], ["O", 0.0203, 0.4451, 0.7686], ["Zr", 0.3588, 0.5154, 0.9331], ["O", 0.3547, 0.1462, 0.9593], ["Zr", 0.9218, 0.5548, 0.754], ["Zr", 0.6244, 0.0163, 0.6854], ["O", 0.9845, 0.9515, 0.8049], ["O", 0.5147, 0.6417, 0.9036], ["O", 0.7653, 0.5399, 0.8945], ["O", 0.5924, 0.0035, 0.8452], ["O", 0.296, 0.5424, 0.8297], ["Zr", 0.1987, 0.6709, 0.6833], ["O", 0.1991, 0.2529, 0.8444], ["O", 0.0672, 0.6902, 0.8977], ["O", 0.033, 0.5128, 0.6592], ["O", 0.1768, 0.3304, 0.6625], ["O", 0.818, 0.6842, 0.6603], ["Zr", 0.9141, 0.5729, 0.8666], ["O", 0.3021, 0.632, 0.7699], ["O", 0.8297, 0.5103, 0.7154], ["O", 0.5253, 0.3801, 0.7106], ["Nd", 0.4833, 0.7959, 0.8775], ["Zr", 0.8371, 0.8594, 0.6871], ["Zr", 0.7194, 0.1748, 0.8721], ["O", 0.2948, 0.784, 0.8453], ["Nd", 0.9845, 0.0239, 0.8608], ["O", 0.2432, 0.5778, 0.905], ["Zr", 0.6926, 0.4984, 0.6843], ["Nd", 0.5032, 0.0658, 0.9405], ["O", 0.5911, 0.2172, 0.9008], ["Zr", 0.1895, 0.4468, 0.7464], ["Nd", 0.1726, 0.1473, 0.9355]]}, "structure_after_r2scan": {"lattice_angstrom": [[9.567, 5.524, 0.0], [-9.567, 5.524, 0.0], [0.0, 0.0, 45.338]], "sites_fractional": [["Ga", 0.0017, 0.5013, 0.6196], ["Ga", 0.1651, 0.829, 0.618], ["Ga", 0.9999, 0.9986, 0.6195], ["Ga", 0.1683, 0.332, 0.622], ["Ga", 0.3309, 0.6629, 0.6155], ["Ga", 0.3309, 0.1676, 0.6221], ["Ga", 0.4962, 0.4951, 0.6194], ["Ga", 0.6619, 0.8329, 0.6184], ["Ga", 0.4941, 0.9996, 0.6186], ["Ga", 0.6677, 0.3335, 0.6193], ["Ga", 0.8326, 0.6691, 0.6197], ["Ga", 0.8273, 0.1623, 0.6174], ["N", 0.1655, 0.6647, 0.6034], ["N", 0.3285, 0.0014, 0.6054], ["N", 0.1654, 0.1661, 0.6059], ["N", 0.3314, 0.4947, 0.6044], ["N", 0.4975, 0.8341, 0.6041], ["N", 0.498, 0.3304, 0.6058], ["N", 0.6626, 0.6649, 0.6055], ["N", 0.8317, 0.9966, 0.6049], ["N", 0.6628, 0.1659, 0.6043], ["N", 0.8353, 0.503, 0.6054], ["N", 0.9992, 0.8321, 0.6049], ["N", 0.9994, 0.3309, 0.6063], ["Ga", 0.1659, 0.6664, 0.561], ["Ga", 0.3326, 0.001, 0.5622], ["Ga", 0.167, 0.167, 0.5626], ["Ga", 0.3328, 0.4981, 0.5616], ["Ga", 0.5002, 0.8341, 0.5613], ["Ga", 0.4992, 0.3324, 0.5624], ["Ga", 0.666, 0.6661, 0.5621], ["Ga", 0.8335, 0.9994, 0.5617], ["Ga", 0.6659, 0.1669, 0.5615], ["Ga", 0.834, 0.5008, 0.5622], ["Ga", 0.9997, 0.8331, 0.5619], ["Ga", 0.001, 0.3335, 0.5625], ["N", 0.0, 0.5, 0.5475], ["N", 0.1667, 0.8333, 0.5475], ["N", 0.0, 0.0, 0.5475], ["N", 0.1667, 0.3333, 0.5475], ["N", 0.3333, 0.6667, 0.5475], ["N", 0.3333, 0.1667, 0.5475], ["N", 0.5, 0.5, 0.5475], ["N", 0.6667, 0.8333, 0.5475], ["N", 0.5, 0.0, 0.5475], ["N", 0.6667, 0.3333, 0.5475], ["N", 0.8333, 0.6667, 0.5475], ["N", 0.8333, 0.1667, 0.5475], ["Ga", 0.0, 0.5, 0.5043], ["Ga", 0.1667, 0.8333, 0.5043], ["Ga", 0.0, 0.0, 0.5043], ["Ga", 0.1667, 0.3333, 0.5043], ["Ga", 0.3333, 0.6667, 0.5043], ["Ga", 0.3333, 0.1667, 0.5043], ["Ga", 0.5, 0.5, 0.5043], ["Ga", 0.6667, 0.8333, 0.5043], ["Ga", 0.5, 0.0, 0.5043], ["Ga", 0.6667, 0.3333, 0.5043], ["Ga", 0.8333, 0.6667, 0.5043], ["Ga", 0.8333, 0.1667, 0.5043], ["N", 0.1667, 0.6667, 0.4902], ["N", 0.3333, 1.0, 0.4902], ["N", 0.1667, 0.1667, 0.4902], ["N", 0.3333, 0.5, 0.4902], ["N", 0.5, 0.8333, 0.4902], ["N", 0.5, 0.3333, 0.4902], ["N", 0.6667, 0.6667, 0.4902], ["N", 0.8333, 1.0, 0.4902], ["N", 0.6667, 0.1667, 0.4902], ["N", 0.8333, 0.5, 0.4902], ["N", 0.0, 0.8333, 0.4902], ["N", 1.0, 0.3333, 0.4902], ["Ga", 0.1667, 0.6667, 0.447], ["Ga", 0.3333, 1.0, 0.447], ["Ga", 0.1667, 0.1667, 0.447], ["Ga", 0.3333, 0.5, 0.447], ["Ga", 0.5, 0.8333, 0.447], ["Ga", 0.5, 0.3333, 0.447], ["Ga", 0.6667, 0.6667, 0.447], ["Ga", 0.8333, 1.0, 0.447], ["Ga", 0.6667, 0.1667, 0.447], ["Ga", 0.8333, 0.5, 0.447], ["Ga", 0.0, 0.8333, 0.447], ["Ga", 1.0, 0.3333, 0.447], ["N", 0.0, 0.5, 0.4329], ["N", 0.1667, 0.8333, 0.4329], ["N", 0.0, 0.0, 0.4329], ["N", 0.1667, 0.3333, 0.4329], ["N", 0.3333, 0.6667, 0.4329], ["N", 0.3333, 0.1667, 0.4329], ["N", 0.5, 0.5, 0.4329], ["N", 0.6667, 0.8333, 0.4329], ["N", 0.5, 0.0, 0.4329], ["N", 0.6667, 0.3333, 0.4329], ["N", 0.8333, 0.6667, 0.4329], ["N", 0.8333, 0.1667, 0.4329], ["Ga", 0.0, 0.5, 0.3897], ["Ga", 0.1667, 0.8333, 0.3897], ["Ga", 0.0, 0.0, 0.3897], ["Ga", 0.1667, 0.3333, 0.3897], ["Ga", 0.3333, 0.6667, 0.3897], ["Ga", 0.3333, 0.1667, 0.3897], ["Ga", 0.5, 0.5, 0.3897], ["Ga", 0.6667, 0.8333, 0.3897], ["Ga", 0.5, 0.0, 0.3897], ["Ga", 0.6667, 0.3333, 0.3897], ["Ga", 0.8333, 0.6667, 0.3897], ["Ga", 0.8333, 0.1667, 0.3897], ["N", 0.1667, 0.6667, 0.3756], ["N", 0.3333, 1.0, 0.3756], ["N", 0.1667, 0.1667, 0.3756], ["N", 0.3333, 0.5, 0.3756], ["N", 0.5, 0.8333, 0.3756], ["N", 0.5, 0.3333, 0.3756], ["N", 0.6667, 0.6667, 0.3756], ["N", 0.8333, 1.0, 0.3756], ["N", 0.6667, 0.1667, 0.3756], ["N", 0.8333, 0.5, 0.3756], ["N", 0.0, 0.8333, 0.3756], ["N", 1.0, 0.3333, 0.3756], ["H", 0.3333, 1.0, 0.3531], ["H", 0.1667, 0.1667, 0.3531], ["H", 0.3333, 0.5, 0.3531], ["H", 0.5, 0.8333, 0.3531], ["H", 0.6667, 0.6667, 0.3531], ["H", 0.6667, 0.1667, 0.3531], ["H", 0.8333, 0.5, 0.3531], ["H", 0.0, 0.8333, 0.3531], ["H", 1.0, 0.3333, 0.3531], ["Ga", 0.0053, 0.5041, 0.9991], ["Ga", 0.1733, 0.8376, 0.999], ["Ga", 0.9941, 0.9997, 0.9989], ["Ga", 0.172, 0.3382, 0.9991], ["Ga", 0.3328, 0.6664, 0.9991], ["Ga", 0.3379, 0.1703, 0.9985], ["Ga", 0.5044, 0.506, 0.998], ["Ga", 0.6721, 0.8372, 0.9972], ["Ga", 0.5024, 0.9998, 0.0109], ["Ga", 0.6615, 0.3295, 0.0009], ["Ga", 0.8343, 0.6614, 0.9977], ["Ga", 0.8344, 0.1701, 0.9982], ["N", 0.1694, 0.6698, 0.0143], ["N", 0.3362, 0.0042, 0.0153], ["N", 0.1672, 0.166, 0.0127], ["N", 0.3378, 0.5042, 0.0141], ["N", 0.5022, 0.8312, 0.0135], ["N", 0.4991, 0.3378, 0.0139], ["N", 0.672, 0.6714, 0.0129], ["N", 0.8317, 0.0033, 0.0141], ["N", 0.6699, 0.1674, 0.0159], ["N", 0.834, 0.4955, 0.0137], ["N", 0.0021, 0.8339, 0.0119], ["N", 0.0029, 0.3357, 0.0128], ["Ga", 0.1668, 0.6667, 0.0569], ["Ga", 0.3308, 0.0007, 0.0584], ["Ga", 0.1664, 0.1666, 0.0562], ["Ga", 0.3342, 0.5, 0.0567], ["Ga", 0.5005, 0.8294, 0.0578], ["Ga", 0.4994, 0.3345, 0.0568], ["Ga", 0.6676, 0.6671, 0.0561], ["Ga", 0.8329, 0.0004, 0.0567], ["Ga", 0.6703, 0.1696, 0.0587], ["Ga", 0.8341, 0.5001, 0.0567], ["Ga", 0.9995, 0.8331, 0.0559], ["Ga", 0.0007, 0.3339, 0.0563], ["N", 0.0, 0.5, 0.0714], ["N", 0.1667, 0.8333, 0.0714], ["N", 0.0, 0.0, 0.0714], ["N", 0.1667, 0.3333, 0.0714], ["N", 0.3333, 0.6667, 0.0714], ["N", 0.3333, 0.1667, 0.0714], ["N", 0.5, 0.5, 0.0714], ["N", 0.6667, 0.8333, 0.0714], ["N", 0.5, 0.0, 0.0714], ["N", 0.6667, 0.3333, 0.0714], ["N", 0.8333, 0.6667, 0.0714], ["N", 0.8333, 0.1667, 0.0714], ["Ga", 0.0, 0.5, 0.1146], ["Ga", 0.1667, 0.8333, 0.1146], ["Ga", 0.0, 0.0, 0.1146], ["Ga", 0.1667, 0.3333, 0.1146], ["Ga", 0.3333, 0.6667, 0.1146], ["Ga", 0.3333, 0.1667, 0.1146], ["Ga", 0.5, 0.5, 0.1146], ["Ga", 0.6667, 0.8333, 0.1146], ["Ga", 0.5, 0.0, 0.1146], ["Ga", 0.6667, 0.3333, 0.1146], ["Ga", 0.8333, 0.6667, 0.1146], ["Ga", 0.8333, 0.1667, 0.1146], ["N", 0.1667, 0.6667, 0.1287], ["N", 0.3333, 1.0, 0.1287], ["N", 0.1667, 0.1667, 0.1287], ["N", 0.3333, 0.5, 0.1287], ["N", 0.5, 0.8333, 0.1287], ["N", 0.5, 0.3333, 0.1287], ["N", 0.6667, 0.6667, 0.1287], ["N", 0.8333, 1.0, 0.1287], ["N", 0.6667, 0.1667, 0.1287], ["N", 0.8333, 0.5, 0.1287], ["N", 0.0, 0.8333, 0.1287], ["N", 1.0, 0.3333, 0.1287], ["Ga", 0.1667, 0.6667, 0.1719], ["Ga", 0.3333, 1.0, 0.1719], ["Ga", 0.1667, 0.1667, 0.1719], ["Ga", 0.3333, 0.5, 0.1719], ["Ga", 0.5, 0.8333, 0.1719], ["Ga", 0.5, 0.3333, 0.1719], ["Ga", 0.6667, 0.6667, 0.1719], ["Ga", 0.8333, 1.0, 0.1719], ["Ga", 0.6667, 0.1667, 0.1719], ["Ga", 0.8333, 0.5, 0.1719], ["Ga", 0.0, 0.8333, 0.1719], ["Ga", 1.0, 0.3333, 0.1719], ["N", 0.0, 0.5, 0.186], ["N", 0.1667, 0.8333, 0.186], ["N", 0.0, 0.0, 0.186], ["N", 0.1667, 0.3333, 0.186], ["N", 0.3333, 0.6667, 0.186], ["N", 0.3333, 0.1667, 0.186], ["N", 0.5, 0.5, 0.186], ["N", 0.6667, 0.8333, 0.186], ["N", 0.5, 0.0, 0.186], ["N", 0.6667, 0.3333, 0.186], ["N", 0.8333, 0.6667, 0.186], ["N", 0.8333, 0.1667, 0.186], ["Ga", 0.0, 0.5, 0.2291], ["Ga", 0.1667, 0.8333, 0.2291], ["Ga", 0.0, 0.0, 0.2291], ["Ga", 0.1667, 0.3333, 0.2291], ["Ga", 0.3333, 0.6667, 0.2291], ["Ga", 0.3333, 0.1667, 0.2291], ["Ga", 0.5, 0.5, 0.2291], ["Ga", 0.6667, 0.8333, 0.2291], ["Ga", 0.5, 0.0, 0.2291], ["Ga", 0.6667, 0.3333, 0.2291], ["Ga", 0.8333, 0.6667, 0.2291], ["Ga", 0.8333, 0.1667, 0.2291], ["N", 0.1667, 0.6667, 0.2433], ["N", 0.3333, 1.0, 0.2433], ["N", 0.1667, 0.1667, 0.2433], ["N", 0.3333, 0.5, 0.2433], ["N", 0.5, 0.8333, 0.2433], ["N", 0.5, 0.3333, 0.2433], ["N", 0.6667, 0.6667, 0.2433], ["N", 0.8333, 1.0, 0.2433], ["N", 0.6667, 0.1667, 0.2433], ["N", 0.8333, 0.5, 0.2433], ["N", 0.0, 0.8333, 0.2433], ["N", 1.0, 0.3333, 0.2433], ["H", 0.3333, 1.0, 0.2658], ["H", 0.1667, 0.1667, 0.2658], ["H", 0.3333, 0.5, 0.2658], ["H", 0.5, 0.8333, 0.2658], ["H", 0.6667, 0.6667, 0.2658], ["H", 0.6667, 0.1667, 0.2658], ["H", 0.8333, 0.5, 0.2658], ["H", 0.0, 0.8333, 0.2658], ["H", 1.0, 0.3333, 0.2658], ["O", 0.17, 0.0367, 0.8899], ["Nd", 0.1797, 0.9706, 0.6915], ["O", 0.3412, 0.0496, 0.8469], ["Zr", 0.1773, 0.6894, 0.9336], ["O", 0.4046, 0.7525, 0.7062], ["O", 0.5018, 0.4746, 0.7874], ["O", 0.6497, 0.0227, 0.9055], ["Nd", 0.977, 0.3127, 0.6875], ["O", 0.6452, 0.8347, 0.6603], ["O", 0.2913, 0.3518, 0.9033], ["O", 0.4856, 0.0001, 0.6589], ["O", 0.9866, 0.1711, 0.9039], ["O", 0.5083, 0.0114, 0.7275], ["O", 0.9936, 0.98, 0.6602], ["Zr", 0.3179, 0.3139, 0.6953], ["O", 0.6417, 0.1132, 0.7831], ["O", 0.8212, 0.6223, 0.9585], ["O", 0.0078, 0.7954, 0.8503], ["Zr", 0.1936, 0.6466, 0.8106], ["O", 0.2067, 0.8029, 0.7205], ["O", 0.8734, 0.3767, 0.8864], ["O", 0.8128, 0.1747, 0.9581], ["O", 0.8209, 0.8941, 0.8976], ["Nd", 0.0969, 0.3803, 0.8743], ["O", 0.1231, 0.2707, 0.7206], ["O", 0.664, 0.6737, 0.7051], ["Nd", 0.7103, 0.6899, 0.9249], ["O", 0.0235, 0.5315, 0.958], ["O", 0.6645, 0.2683, 0.8352], ["Zr", 0.8163, 0.0294, 0.9305], ["O", 0.1675, 0.8065, 0.6586], ["O", 0.3481, 0.8846, 0.7883], ["O", 0.1991, 0.3185, 0.7795], ["O", 0.5107, 0.5301, 0.9577], ["O", 0.8772, 0.1802, 0.8486], ["O", 0.2015, 0.3542, 0.9593], ["O", 0.1042, 0.5172, 0.7161], ["Zr", 0.3718, 0.8232, 0.7469], ["Nd", 0.5325, 0.2222, 0.744], ["O", 0.0194, 0.5079, 0.8353], ["O", 0.9657, 0.0109, 0.9589], ["Zr", 0.6182, 0.4047, 0.8102], ["O", 0.7467, 0.3957, 0.7748], ["Nd", 0.8063, 0.4242, 0.934], ["O", 0.3742, 0.5068, 0.7188], ["O", 0.5746, 0.839, 0.7595], ["O", 0.7886, 0.5761, 0.8294], ["Nd", 0.5896, 0.6425, 0.7533], ["Zr", 0.4724, 0.0471, 0.8149], ["O", 0.8969, 0.1337, 0.7687], ["Zr", 0.7119, 0.0425, 0.7497], ["Zr", 0.4863, 0.657, 0.6828], ["O", 0.6811, 0.857, 0.9567], ["Nd", 0.8634, 0.2782, 0.8037], ["O", 0.9804, 0.9166, 0.7194], ["O", 0.3272, 0.6637, 0.9583], ["O", 0.2874, 0.1543, 0.7259], ["O", 0.059, 0.7056, 0.7873], ["Zr", 0.3191, 0.3928, 0.8163], ["O", 0.2262, 0.8532, 0.9602], ["O", 0.4813, 0.4006, 0.8408], ["Nd", 0.3935, 0.2465, 0.8765], ["O", 0.6844, 0.358, 0.6591], ["Zr", 0.9311, 0.7607, 0.8065], ["O", 0.3311, 0.648, 0.656], ["Zr", 0.198, 0.8804, 0.8724], ["O", 0.6295, 0.28, 0.9623], ["O", 0.8097, 0.6676, 0.7698], ["O", 0.3174, 0.1752, 0.6633], ["O", 0.7472, 0.958, 0.7103], ["O", 0.8009, 0.1432, 0.6579], ["Nd", 0.0763, 0.0912, 0.7584], ["O", 0.4883, 0.4902, 0.6616], ["O", 0.7517, 0.1977, 0.7162], ["O", 0.3319, 0.8758, 0.9047], ["O", 0.4618, 0.2082, 0.7927], ["O", 0.0253, 0.4561, 0.7724], ["Zr", 0.3531, 0.5167, 0.9318], ["O", 0.3394, 0.1463, 0.9584], ["Zr", 0.9138, 0.5539, 0.7555], ["Zr", 0.6381, 0.0342, 0.685], ["O", 0.9805, 0.9563, 0.8043], ["O", 0.5067, 0.6482, 0.903], ["O", 0.7545, 0.5393, 0.8954], ["O", 0.5733, 0.9948, 0.8465], ["O", 0.2853, 0.5402, 0.8311], ["Zr", 0.1962, 0.673, 0.6845], ["O", 0.1839, 0.2514, 0.8451], ["O", 0.0545, 0.6871, 0.8975], ["O", 0.0327, 0.5115, 0.6599], ["O", 0.1772, 0.3296, 0.663], ["O", 0.8157, 0.684, 0.6605], ["Zr", 0.8994, 0.5669, 0.8669], ["O", 0.3024, 0.6317, 0.7704], ["O", 0.843, 0.5309, 0.7153], ["O", 0.5296, 0.3824, 0.7125], ["Nd", 0.4578, 0.7957, 0.8784], ["Zr", 0.8354, 0.8597, 0.6879], ["Zr", 0.7052, 0.1712, 0.8719], ["O", 0.2715, 0.7745, 0.8453], ["Nd", 0.9773, 0.0283, 0.8609], ["O", 0.2333, 0.5782, 0.9042], ["Zr", 0.6959, 0.501, 0.6857], ["Nd", 0.4837, 0.0693, 0.9382], ["O", 0.566, 0.2116, 0.8986], ["Zr", 0.1859, 0.4467, 0.7476], ["Nd", 0.1625, 0.1543, 0.9341]]}, "definitions": "The barrier for holes is the channel's valence edge less the insulator's, and that for electrons is the insulator's conduction edge less the channel's. By our own rule, the glass's valence edge passes over one filled level for every 20 anions, which in oxides usually puts it 0.2 to 0.7 eV under the highest, and with nitrogen can put it further. Its conduction edge passes over up to as many empty levels that are spread over fewer than ten atoms.", "run_times": ["r²SCAN and HSE06 on the channel's crystal in our DFT code (4 atoms): 11 s on 16 vCPUs (Intel Xeon).", "melt, quench and vibrations of the glass with PET-MAD, 6 runs (98 atoms): 2,039 to 2,282 s each on 4 vCPUs (AMD EPYC).", "r²SCAN relaxation of the glass in our DFT code, 6 runs (98 atoms): 210 to 508 s each on 16 vCPUs (AMD EPYC, Intel Xeon).", "levels of the glass in our DFT code, once with HSE06 and twice with dielectric-dependent PBE0, 6 runs (98 atoms): 217 to 545 s each on 16 vCPUs (AMD EPYC, Intel Xeon).", "melt and quench of the insulator on the channel with PET-MAD, 10 runs (275 atoms): 1,244 to 3,643 s each on 16 vCPUs (AMD EPYC).", "r²SCAN relaxation of the stack in our DFT code, 10 runs (365 atoms): 394 to 946 s each on 16 vCPUs (AMD EPYC, Intel Xeon)."]}